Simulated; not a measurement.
{"formula": "Dy3GaO6", "space_group": "Cmc2_1", "property": "orbital make-up of the electronic states", "method": {"name": "r²SCAN, with Löwdin's projections of the states", "program": "our DFT code", "known_error": "In our tests on 61 crystals, our DFT code and VASP agreed within 0.05 eV on a centre and 1 point on a share nine times in ten, but another choice of orbitals often changes a share by 10 to 60% of itself, and typically moves a centre by 0.1 eV, or by 0.3 for an early metal's d and 0.7 for a metal's p."}, "notes": ["Our DFT code projects the states on free atoms' orbitals, made orthogonal by Löwdin's method, and our own script averages over energy, so counts and shares are approximate.", "A shell's centre is the mean energy of the middle 80% of its filled states, over all its element's atoms, and its marks are the means around their 10% and 90% points. Its count includes its share of the bonds, so a formally empty shell has one too.", "What a shell has below the lowest energy that is counted, as in the 2s bands of N, O and F, is left out, so its count can be short.", "Energies are from the valence-band top, and states are counted down to −12 eV, or −17 for Ga 4s. A shell may have gaps between its marks, so its centre is a mean and needn't be a level. Weight in a distant band can pull a mark far out, and the centre too.", "The shares of the highest filled and the lowest empty state are means over any states that are degenerate with them. Those within 0.3 eV can differ, since a flatter band nearby can outweigh that state.", "The d shell of Dy is wide enough to take in part of the neighbours' states, so its weight in the filled states can be too high.", "The remaining notes are on the crystal's structure and ground state.", "Dy is calculated as trivalent, with its 4f electrons held in the core, so their moment and levels are left out. Its PAW file is pslibrary's, regenerated with an added f projector that was set by agreement with VASP.", "The gap in r²SCAN is usually too narrow, but the 4f levels that are left out, above all Pr's and Tb's, can really lie inside a wide gap, and make the real one narrower still."], "caution": "Some of these results are doubtful; see the notes after them.", "values": {"filled_shells": {"Dy 5d": {"electrons_per_atom": 1.2, "centre_eV": -2.33, "lower_mark_eV": -3.8, "upper_mark_eV": -1.0}, "Ga 4s": {"electrons_per_atom": 0.5, "centre_eV": -5.17, "lower_mark_eV": -5.8, "upper_mark_eV": -3.8}, "Ga 4p": {"electrons_per_atom": 0.8, "centre_eV": -3.06, "lower_mark_eV": -3.8, "upper_mark_eV": -1.6}, "O 2p": {"electrons_per_atom": 4.9, "centre_eV": -1.76, "lower_mark_eV": -3.6, "upper_mark_eV": -0.5}}, "shares_within_0.3_eV_of_the_valence_band_top_percent": {"O 2p": 94, "Dy 5d": 3, "the rest": 3}, "shares_within_0.3_eV_of_the_conduction_band_bottom_percent": {"Ga 4s": 17, "O 2p": 13, "Dy 5d": 5, "Ga 4p": 3, "the rest": 62}, "shares_of_the_highest_filled_state_percent": {"O 2p": 95, "Dy 5d": 2, "the rest": 2}, "shares_of_the_lowest_empty_state_percent": {"Ga 4s": 17, "O 2p": 10, "Dy 5d": 3, "Ga 4p": 2, "the rest": 68}}, "structure": {"cell": {"a": 8.828, "b": 11.065, "c": 5.399}, "sites": [["Dy", "4a", 0, 0.1023, 0], ["Dy", "8b", 0.1929, 0.3948, 0.0479], ["Ga", "4a", 0, 0.3069, 0.5787], ["O", "4a", 0, 0.284, 0.2423], ["O", "4a", 0, 0.4611, 0.7208], ["O", "8b", 0.1603, 0.0163, 0.2748], ["O", "8b", 0.158, 0.2365, 0.7567]], "relaxed_in": "r²SCAN", "starting_structure": "a measured one from the Crystallography Open Database"}, "ground_state": {"method": "r²SCAN", "program": "our DFT code", "energy_above_hull_meV_per_atom": 0, "magnetic_order_without_4f_moments": "none"}, "notes_on_the_results": {"notes": ["The rest of the states lies in shells that aren't named, such as most elements' outer s, or in no orbital, as between the atoms. At the conduction-band bottom it is so large that the named shells are a poor description. Most metals' empty p shells aren't projected on, so their neighbours' counts and shares take in part of that weight."]}, "run_times": {"this_property": ["Our DFT code, r²SCAN single point with density of states (20 atoms, 80 k-points, 704-point k-mesh for the density of states): 69 s on 16 vCPUs (AMD EPYC)."]}}